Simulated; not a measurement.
{"formula": "LaPO4", "space_group": "I4_1/amd", "property": "effective masses", "method": {"name": "r²SCAN without spin–orbit coupling or phonons, as the bare bands' conductivity masses, averaged over each edge's carriers at 300 K", "program": "The DFT code and BoltzTraP2 26.3.1"}, "notes": ["A carrier's mass is the harmonic mean over directions.", "The distance to the next band is the least at one k-point, among the states within 0.1 eV of the edge.", "The remaining notes are on the crystal's structure and ground state.", "The gap in r²SCAN is typically 20 to 30% too narrow, by our tests."], "caution": "Some of these results are doubtful; see the notes after them.", "values": {"electron_mass_mₑ": 9.8, "electron_masses_by_direction_mₑ": {"in the ab plane": 11, "along c": 7.8}, "electron_density_of_states_mass_mₑ": 11, "effective_density_of_conduction_states_at_300_K_per_cm3": 8.5e+20, "conduction_bottom_at": "Γ", "distance_to_the_next_conduction_band_eV": 0.0, "hole_mass_mₑ": 3.7, "hole_masses_by_direction_mₑ": {"in the ab plane": 2.9, "along c": 7.6}, "hole_density_of_states_mass_mₑ": 5.8, "effective_density_of_valence_states_at_300_K_per_cm3": 3.5e+20, "valence_top_at": "Γ", "distance_to_the_next_valence_band_eV": 0.0}, "structure": {"origin_choice": 2, "cell": {"a": 7.233, "c": 6.326}, "sites": [["La", "4a", 0, 0.75, 0.125], ["P", "4b", 0, 0.25, 0.375], ["O", "16h", 0, 0.0811, 0.2255]], "relaxed_in": "r²SCAN", "starting_structure": "a calculated one from the Open Quantum Materials Database"}, "ground_state": {"method": "r²SCAN", "program": "dft", "energy_above_hull_meV_per_atom": 42, "magnetic_order": "none"}, "notes_on_the_results": {"notes": ["The remaining notes are on the crystal's structure and ground state.", "The crystal lies 42 meV per atom above another structure of this formula, a measured one (COD 9001647) in space group P2_1/c."], "on_the_method": {"known_error": "We have no test on bands as narrow as its electrons' and holes', whose masses depend strongly on the functional, and whose real carriers often hop as small polarons."}}, "run_times": {"this_property": ["r²SCAN single point with band energies (12 atoms, 4×4×4 k-mesh, bands at 40 k-points): 9 s on 4 vCPUs (AMD EPYC).", "r²SCAN single point with band energies, 4 runs (12 atoms, 4×4×4 k-mesh): from 6 s (bands at 253 k-points) to 13 s (bands at 216 k-points) on 16 vCPUs, summing to 38 s.", "BoltzTraP2, band interpolation and Boltzmann transport (12 atoms, 16 bands, 481 irreducible k-points): 14 s on 4 vCPUs (AMD EPYC).", "Together these used 12 vCPU-minutes."]}}